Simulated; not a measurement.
{"material": "amorphous SiO₂/largely crystalline HfO₂ with an oxide layer of 50% Dy and 50% Ra", "family": "dipole layers between amorphous silica and largely crystalline hafnia", "design": {"dopant": "Dy", "codopant": "Ra", "share": 50}, "added_cations_1e14_per_cm2": {"Dy": 3.63, "Ra": 3.63}, "method": "Learned potentials made this structure. NEP89 quenched the two films, and PET-MAD relaxed them, and then, with every mass set to 25 u, melted the middle of the stack at 5000 K, held it at 3200 K for 4.5 ps, cooled it to 1400 K in 9 ps and then to 100 K, and relaxed it. r²SCAN in our DFT code at 500 eV (PAW, Γ point, dipole correction) then relaxed it for up to 12 steps, towards 0.12 eV/Å. Atoms tagged 0 stayed where the potentials put them, and those tagged 2 moved as one body. The undoped stacks' and crystalline oxides' values were calculated beforehand in our DFT code, with the same PAW files. A threshold shift is the vacuum step of a blank, which is the same stack with a layer of HfO₂, less this stack's. The learned potential is poor for open 4f shells, so it melted Y in place of Dy, and only the DFT relaxation tells the two apart. There Dy is trivalent, with its 4f electrons held in the core, so their levels are left out of the gap.", "check_against_measurements": "This method missed its check: for six elements, differences between mean shifts were 0.32 V off, where 0.25 was allowed and predicting no change gives 0.44. That supports a large change's direction, and not its size. The other quantities are unchecked. Measured with Dy alone, in other stacks: about −0.25 V from a 1 nm cap, of which an unknown share reached the interface (Van Elshocht et al., Journal of Vacuum Science and Technology B 27, 209, 2009). No measured shift was compared for Ra.", "limits": "There is no silicon channel, gate metal or fixed charge, and the layer was put at the interface by hand. The potentials have no explicit long-range electrostatics. PET-MAD's energies favour large dipoles more than r²SCAN's do, so it probably exaggerates differences between layers. The slab's free faces can set its gap. The melt's height is fixed by an assumed volume for each oxide, which the added thickness mostly repeats.", "note": "This is one small glass. Its step scatters from glass to glass by 0.6 to 1.2 V, depending on the layer, so only the mean of many is a prediction. A state's shares are as our DFT code divides it among the atoms, and another division would give other shares.", "caution": "Some of these results are doubtful; see the notes after them.", "zero_of_the_shifts": "The blank only adds HfO₂ to HfO₂, which should shift nothing, yet its vacuum step lies 0.26 ± 0.05 V from that of the stack with no layer, for an unknown cause. So the zero of these shifts is unsure by about that much, and those from the blank were mostly more negative than the measured ones.", "threshold_shift_of_all_cells_V": {"mean": -0.805, "standard_error": 0.084, "cells": 126, "mean_from_the_stack_with_no_layer": -0.534}, "r2SCAN": {"vacuum_step_hafnia_less_silica_eV": -1.313, "slab_gap_eV": 3.93, "highest_filled_state_shares": {"O": 0.95, "Si": 0.03, "Hf": 0.0, "Ra": 0.0, "Dy": 0.01}, "lowest_empty_state_shares": {"O": 0.41, "Si": 0.0, "Hf": 0.58, "Ra": 0.0, "Dy": 0.0}, "threshold_shift_V": 0.023, "largest_force_left_eV_per_angstrom": 0.457, "dopants": {"Dy": {"effective_coordination_number": 4.28, "oxygen_bond_angstrom": 2.191, "share_of_its_oxygens_on_Si": 0.67, "share_of_its_oxygens_on_Hf": 0.39}, "Ra": {"effective_coordination_number": 6.28, "oxygen_bond_angstrom": 2.862, "share_of_its_oxygens_on_Si": 0.4, "share_of_its_oxygens_on_Hf": 0.68}}, "Si_O_Si_bridges": 40, "oxygens_on_one_Si": 16, "O_O_bonds": 0}, "structure_from_the_learned_potentials": {"cell_angstrom": [10.5, 10.5, 30.0], "elements": "O Si O Si O O O Si Si Si Si O O O O O O O Si O O O O O O O O Si Si O O O Si Si Si Si O O O O O Si O Si Si O O Si O O O Si Si Si O O Si O O O O O O O O O O Si Si O O Si O O O Hf Hf O O O O Hf Hf O O Hf O O O Hf Hf O Hf O O O O O O Hf Hf Hf O Hf Hf O O O O O O O O O Hf Hf Hf O O O O Hf Hf O O O Hf O O Hf O Hf Hf O Hf O O O O Hf O O O O O O Ra Dy Ra O O O Dy Ra O Ra Dy O O O Dy O", "tags": "000111001000100001110011001000101100001100001110000111111100111110111110122111221122221221111121112222111211111111122221222222111121212122122222111111111111111111", "positions_angstrom": [[5.39, 8.342, 6.048], [2.246, 3.444, 6.132], [2.34, 6.485, 8.116], [3.6, 8.974, 11.012], [8.99, 5.238, 10.871], [7.36, 8.571, 14.422], [1.194, 2.421, 5.414], [0.856, 8.887, 6.63], [7.671, 4.504, 10.286], [4.861, 2.137, 6.746], [2.404, 6.354, 6.487], [0.125, 1.775, 7.739], [9.705, 9.408, 10.509], [1.341, 10.381, 6.193], [5.27, 7.155, 8.364], [6.27, 3.005, 6.758], [5.158, 4.375, 8.607], [3.188, 4.062, 10.081], [2.15, 0.93, 11.066], [4.985, 2.413, 10.742], [3.773, 2.955, 5.839], [7.704, 4.504, 8.642], [9.515, 9.449, 13.11], [0.651, 4.583, 15.677], [3.962, 6.274, 6.118], [1.108, 8.76, 8.228], [2.616, 7.837, 10.334], [6.443, 4.4, 7.611], [5.823, 9.786, 6.662], [7.312, 9.922, 6.073], [9.566, 1.26, 11.699], [1.628, 7.661, 5.892], [4.247, 2.549, 12.202], [7.963, 1.544, 11.528], [0.986, 2.712, 8.719], [5.941, 8.342, 9.219], [6.418, 5.698, 6.619], [5.719, 9.681, 8.29], [3.326, 10.456, 10.477], [3.441, 8.965, 12.597], [4.353, 1.982, 8.298], [0.433, 1.247, 6.236], [5.031, 0.62, 6.188], [8.786, 10.09, 6.625], [10.103, 10.237, 11.851], [5.077, 8.408, 10.592], [4.729, 6.754, 12.973], [1.553, 7.498, 9.129], [9.752, 8.802, 6.362], [9.444, 0.815, 5.774], [1.853, 4.984, 5.797], [0.954, 4.354, 17.261], [0.077, 5.149, 10.491], [3.826, 7.848, 13.755], [1.199, 10.419, 11.904], [2.668, 2.057, 12.096], [9.005, 8.483, 14.325], [7.467, 0.304, 10.552], [0.121, 3.906, 9.367], [8.699, 10.322, 8.241], [7.512, 8.317, 9.558], [6.4, 5.248, 10.958], [7.74, 2.971, 10.827], [0.384, 6.593, 9.754], [1.514, 1.663, 9.811], [2.088, 3.343, 7.731], [0.902, 5.111, 11.885], [8.347, 9.729, 9.69], [4.332, 3.172, 9.409], [7.354, 1.455, 12.997], [9.452, 6.954, 14.093], [5.295, 6.881, 6.762], [5.313, 6.233, 15.877], [7.876, 0.648, 24.582], [7.548, 9.398, 22.768], [8.329, 5.818, 17.833], [7.394, 2.58, 17.171], [4.592, 7.462, 20.425], [10.317, 0.653, 24.531], [5.02, 9.405, 22.572], [4.228, 0.03, 19.419], [3.002, 6.179, 20.646], [1.186, 4.148, 23.057], [2.625, 4.147, 24.584], [5.067, 7.653, 24.53], [9.022, 5.898, 24.157], [10.007, 10.141, 18.544], [7.876, 4.148, 24.586], [2.299, 2.398, 22.769], [8.574, 9.705, 17.205], [6.278, 5.891, 20.354], [10.473, 5.428, 18.185], [10.185, 1.561, 19.088], [6.356, 5.855, 18.407], [2.626, 0.647, 24.583], [7.946, 7.594, 17.028], [2.482, 7.171, 14.34], [9.705, 7.917, 19.926], [7.548, 2.4, 22.77], [3.771, 5.898, 24.158], [3.772, 9.397, 24.157], [6.436, 4.15, 23.058], [8.515, 2.912, 19.003], [10.38, 6.045, 20.319], [8.613, 9.333, 20.655], [2.298, 9.398, 22.769], [8.417, 5.639, 19.898], [7.001, 7.826, 20.972], [1.372, 7.419, 21.01], [1.383, 4.653, 20.795], [3.316, 0.665, 16.878], [7.903, 4.399, 16.541], [4.69, 1.565, 13.407], [2.517, 6.665, 18.813], [5.07, 0.389, 17.535], [1.185, 0.648, 23.058], [9.022, 2.399, 24.159], [10.317, 4.154, 24.527], [10.271, 2.405, 22.573], [6.367, 0.448, 21.004], [7.877, 7.648, 24.583], [1.186, 7.648, 23.055], [9.022, 9.398, 24.158], [2.626, 7.647, 24.581], [10.27, 9.408, 22.572], [10.27, 5.907, 22.572], [7.286, 2.173, 20.401], [5.061, 8.655, 17.846], [1.17, 1.082, 20.28], [5.546, 9.192, 20.047], [2.298, 5.897, 22.769], [6.062, 8.021, 16.12], [6.436, 7.648, 23.057], [6.571, 3.992, 20.983], [6.435, 0.648, 23.057], [4.387, 4.948, 19.83], [7.549, 5.898, 22.771], [10.317, 7.653, 24.528], [8.889, 0.891, 20.619], [3.771, 2.397, 24.159], [5.021, 2.404, 22.575], [5.066, 4.152, 24.53], [5.067, 0.65, 24.529], [5.02, 5.907, 22.573], [7.366, 9.535, 19.051], [4.319, 4.074, 12.74], [3.345, 2.478, 20.109], [4.156, 5.801, 17.699], [1.9, 9.208, 18.782], [6.651, 10.072, 16.418], [4.696, 8.823, 14.792], [9.669, 9.144, 15.668], [4.279, 5.663, 11.083], [2.815, 2.446, 15.178], [5.834, 1.928, 16.058], [6.669, 5.043, 13.806], [0.8, 5.928, 13.912], [6.102, 1.928, 18.686], [2.609, 4.346, 17.309], [0.628, 2.854, 17.837], [6.164, 0.283, 14.267], [8.736, 1.218, 16.927]]}, "structure_after_r2SCAN": {"cell_angstrom": [10.5, 10.5, 30.0], "elements": "O Si O Si O O O Si Si Si Si O O O O O O O Si O O O O O O O O Si Si O O O Si Si Si Si O O O O O Si O Si Si O O Si O O O Si Si Si O O Si O O O O O O O O O O Si Si O O Si O O O Hf Hf O O O O Hf Hf O O Hf O O O Hf Hf O Hf O O O O O O Hf Hf Hf O Hf Hf O O O O O O O O O Hf Hf Hf O O O O Hf Hf O O O Hf O O Hf O Hf Hf O Hf O O O O Hf O O O O O O Ra Dy Ra O O O Dy Ra O Ra Dy O O O Dy O", "tags": "000111001000100001110011001000101100001100001110000111111100111110111110122111221122221221111121112222111211111111122221222222111121212122122222111111111111111111", "positions_angstrom": [[5.39, 8.342, 6.048], [2.246, 3.444, 6.132], [2.34, 6.485, 8.116], [3.611, 8.967, 11.049], [9.034, 5.186, 10.899], [7.916, 7.859, 14.376], [1.194, 2.421, 5.414], [0.856, 8.887, 6.63], [7.767, 4.394, 10.266], [4.861, 2.137, 6.746], [2.404, 6.354, 6.487], [0.125, 1.775, 7.739], [9.743, 9.361, 10.433], [1.341, 10.381, 6.193], [5.27, 7.155, 8.364], [6.27, 3.005, 6.758], [5.158, 4.375, 8.607], [3.142, 4.082, 10.005], [2.147, 0.932, 11.036], [4.86, 2.459, 10.829], [3.773, 2.955, 5.839], [7.704, 4.504, 8.642], [9.821, 9.019, 13.003], [1.22, 3.992, 15.558], [3.962, 6.274, 6.118], [1.108, 8.76, 8.228], [2.606, 7.884, 10.326], [6.443, 4.4, 7.611], [5.823, 9.786, 6.662], [7.312, 9.922, 6.073], [9.495, 1.031, 11.927], [1.628, 7.661, 5.892], [4.042, 2.675, 12.276], [7.964, 1.468, 11.502], [0.986, 2.712, 8.719], [5.941, 8.342, 9.219], [6.418, 5.698, 6.619], [5.719, 9.681, 8.29], [3.381, 10.48, 10.557], [3.5, 8.896, 12.644], [4.353, 1.982, 8.298], [0.433, 1.247, 6.236], [5.031, 0.62, 6.188], [8.786, 10.09, 6.625], [10.152, 10.048, 11.84], [5.081, 8.425, 10.577], [4.974, 6.752, 12.766], [1.553, 7.498, 9.129], [9.752, 8.802, 6.362], [9.444, 0.815, 5.774], [1.853, 4.984, 5.797], [1.482, 3.979, 17.174], [0.125, 5.144, 10.498], [4.162, 7.767, 13.706], [1.231, 10.38, 11.87], [2.484, 2.112, 12.081], [9.539, 8.073, 14.32], [7.477, 0.209, 10.56], [0.121, 3.906, 9.367], [8.699, 10.322, 8.241], [7.519, 8.273, 9.52], [6.461, 5.033, 10.955], [7.965, 2.827, 10.65], [0.383, 6.594, 9.752], [1.516, 1.606, 9.755], [2.088, 3.343, 7.731], [1.035, 5.057, 11.813], [8.36, 9.676, 9.665], [4.307, 3.167, 9.416], [7.172, 1.626, 12.869], [10.258, 6.634, 14.275], [5.295, 6.881, 6.762], [5.677, 6.192, 15.652], [8.387, 0.578, 24.268], [8.058, 9.328, 22.455], [8.864, 5.772, 17.561], [7.95, 2.506, 16.896], [5.07, 7.425, 20.207], [10.827, 0.583, 24.218], [5.53, 9.334, 22.259], [4.634, -0.021, 19.115], [3.536, 6.119, 20.337], [1.696, 4.078, 22.744], [3.136, 4.077, 24.27], [5.577, 7.582, 24.217], [9.532, 5.828, 23.844], [10.452, 10.252, 18.347], [8.386, 4.078, 24.273], [2.809, 2.328, 22.456], [9.014, 9.753, 16.954], [6.794, 5.813, 20.038], [10.99, 5.172, 17.93], [10.756, 1.437, 19.318], [6.867, 5.745, 18.101], [3.136, 0.577, 24.27], [8.435, 7.589, 16.944], [2.94, 7.036, 14.478], [10.217, 7.815, 19.534], [8.059, 2.329, 22.457], [4.281, 5.827, 23.845], [4.282, 9.326, 23.844], [6.946, 4.079, 22.745], [9.046, 2.64, 18.741], [10.911, 5.944, 20.009], [9.115, 9.201, 20.343], [2.808, 9.328, 22.456], [8.936, 5.541, 19.608], [7.515, 7.766, 20.635], [1.87, 7.33, 20.687], [1.882, 4.537, 20.527], [3.869, 0.456, 16.417], [8.404, 4.339, 16.281], [4.418, 1.695, 13.505], [3.072, 6.565, 18.495], [5.529, 0.338, 17.276], [1.695, 0.578, 22.745], [9.532, 2.328, 23.846], [10.827, 4.083, 24.214], [10.781, 2.335, 22.26], [6.744, 0.406, 20.706], [8.387, 7.578, 24.27], [1.696, 7.578, 22.742], [9.532, 9.328, 23.844], [3.136, 7.576, 24.268], [10.78, 9.337, 22.258], [10.78, 5.837, 22.259], [7.714, 2.075, 20.103], [5.619, 8.645, 17.692], [1.713, 0.764, 20.45], [5.987, 9.155, 19.751], [2.809, 5.827, 22.456], [6.556, 7.912, 15.928], [6.946, 7.578, 22.744], [7.103, 3.922, 20.679], [6.945, 0.577, 22.744], [4.925, 4.869, 19.583], [8.059, 5.827, 22.458], [10.827, 7.583, 24.215], [9.293, 0.755, 20.566], [4.281, 2.327, 23.846], [5.531, 2.334, 22.262], [5.576, 4.082, 24.217], [5.577, 0.58, 24.216], [5.53, 5.837, 22.26], [7.874, 9.602, 18.792], [4.1, 4.226, 12.698], [3.83, 2.419, 19.826], [4.612, 5.526, 17.418], [2.402, 9.064, 18.382], [7.09, 9.984, 16.09], [5.163, 8.752, 14.584], [10.182, 9.035, 15.516], [4.391, 5.641, 10.979], [1.883, 1.27, 14.864], [6.329, 1.911, 15.874], [6.91, 4.96, 13.663], [1.496, 5.507, 13.914], [6.567, 1.904, 18.413], [3.086, 4.067, 17.379], [1.162, 2.526, 17.884], [6.0, 0.5, 14.198], [9.177, 1.146, 16.307]]}, "notes_on_the_results": {"known_limit": "Where our DFT code holds a lanthanide's 4f shell in the core, it uses pslibrary's PAW files with an added f projector. That projector was set by agreement with VASP, so a repeat in VASP isn't wholly independent. "}, "run_times": ["melt and quench of 2 cells with the learned potential PET-MAD, 64 runs (162 atoms): 3,016 to 5,166 s each on 4 vCPUs (AMD EPYC, Intel Xeon).", "r²SCAN relaxation in our DFT code, 126 runs (162 atoms): 286 to 3,027 s each on 16 vCPUs (AMD EPYC, Intel Xeon).", "HSE06 single point in our DFT code, 4 runs (162 atoms): 567 to 840 s each on 16 vCPUs (AMD EPYC)."]}